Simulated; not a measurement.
{"formula": "PrHo3S6", "space_group": "P2_1/m", "property": "point defect", "of": {"defect": "interstitial Ho"}, "method": {"name": "DD-RSH-CAM supercell at one k-point, with the atoms held where r²SCAN left them after a search in PBEsol, and corrected for its size, with the 4f electrons of Ho held in the core, as many as Ho³⁺ has", "program": "VASP 6.6.1, with our DFT code for the band gap and the permittivities, and pydefect 0.10.1 for the correction", "known_error": "This sort of defect wasn't checked systematically, but donors' levels deeper than 0.1 eV were 0.4 eV from measured ones on average, and anion vacancies' 0.2 eV; any level at which the 4f shell of Ho gains or loses an electron is missing, and so is any charge that needs one."}, "notes": ["Charges from +3 to +1 were calculated, in a supercell of 60 atoms whose images lie 11.0 Å apart. There, at one mean-value k-point, away from Γ, VASP relaxed six defect structures with PBEsol, and then, with r²SCAN, the best at each charge that the defect held. A relaxation stops, often at its first step in the second functional, once it is predicted to gain under 4 meV more in the first or 8 meV in the second, and that gain is counted. One that runs out of steps may have up to 50 meV left. The size correction (after Kumagai and Oba) uses a static permittivity of 14.3 to 17.0 by axis.", "Only its likeliest places were calculated, so a lower one may have been missed. Only the nearest neighbours are listed, so longer bonds may be left out.", "The remaining notes are on the crystal's structure and ground state.", "Pr and Ho are calculated as trivalent, with their 4f electrons held in the core, so those moments and levels are left out. Their PAW files are pslibrary's, regenerated with an added f projector that was set by agreement with VASP.", "The gap in r²SCAN is typically 20 to 30% too narrow, by our tests."], "caution": "Some of these results are doubtful; see the notes after them.", "values": {"host_band_gap_eV": 2.09, "stable_charges": null, "transition_levels": [{"charges": "+3/+2", "above_valence_band_eV": null, "below_conduction_band_eV": null}, {"charges": "+2/+1", "above_valence_band_eV": null, "below_conduction_band_eV": null}, {"charges": "+1/0", "above_valence_band_eV": null, "below_conduction_band_eV": null}]}, "structure": {"cell": {"a": 11.043, "b": 3.979, "c": 11.321, "beta": 108.8}, "sites": [["Pr", "2e", 0.0497, 0.25, 0.1954], ["Ho", "2e", 0.1615, 0.25, 0.5871], ["Ho", "2e", 0.4421, 0.25, 0.3328], ["Ho", "2e", 0.6797, 0.25, 0.0019], ["S", "2e", 0.1195, 0.25, 0.9635], ["S", "2e", 0.3943, 0.25, 0.558], ["S", "2e", 0.4778, 0.25, 0.1115], ["S", "2e", 0.7332, 0.25, 0.7715], ["S", "2e", 0.8024, 0.25, 0.2514], ["S", "2e", 0.918, 0.25, 0.5928]], "relaxed_in": "r²SCAN", "starting_structure": "a calculated one from the Materials Project"}, "ground_state": {"method": "r²SCAN", "program": "our DFT code", "energy_above_hull_meV_per_atom": 0, "magnetic_order_without_4f_moments": "none"}, "notes_on_the_results": {"notes": ["VASP then ran DD-RSH-CAM on two of the defect's structures and on the perfect cell, with the atoms held. Those are the states that were stable in r²SCAN or might become so, and the hybrid hasn't tested any other charge. The valence-band top is the perfect cell's highest level, moved by r²SCAN's step from its k-point to the true top, and the gap of 2.1 eV is DD-RSH-CAM's by our DFT code. The 4f electrons of Pr and Ho are held in the core, so any band edge, level or trapping that they would bring is left out. DD-RSH-CAM's share of exact exchange falls from 100% at short range to 16% at long range, which is the inverse of the crystal's electronic permittivity, and is half way between at 0.4 Å.", "As the Fermi level rises through the gap, the defect's charge seems to go from +3 to +2, then +1, then 0. (+3/+2) isn't settled: at a charge of +2, no state was found that holds its electron, but with a calculated band mass of 0.69 free-electron masses that would be bound too tightly for a hydrogen-like model. (+2/+1) isn't settled: at a charge of +2, no state was found that holds its electron, but with a calculated band mass of 0.69 free-electron masses that would be bound too tightly for a hydrogen-like model. (+1/0) isn't settled: at a charge of +1, a further electron may well be held like the one before it, but this method can't show by how much. It isn't known whether the defect can turn negative.", "Counting from the valence-band top, the study from r²SCAN's energies, in HSE06's gap of 1.8 eV, has (+3/+2) not settled; (+2/+1) not settled; (+1/0) not settled. Not all of that study's levels are settled.", "At a charge of +3, it has 6 S at 2.56 to 2.93 Å.", "In DD-RSH-CAM some of the charge is in a band at a charge of +2, so that state is left out.", "These further numbers aren't settled. A state at a charge of +2 isn't counted, since some of the charge is in a band. If it is counted, then by DD-RSH-CAM's own states, at +3 and +2, (+3/+2) lies 0.63 eV below the conduction-band bottom. The energy of so spread an electron depends on the cell. At its one k-point, the perfect crystal's lowest empty level lies 0.23 eV above the conduction-band bottom, and the electron gains up to 0.25 eV by exchange with itself."]}, "run_times": {"this_property": ["Our DFT code, r²SCAN DFPT permittivity and Born charges with their ground state (20 atoms, 48 k-points, 336-point k-mesh for the field's response in a reduced basis): 8.5 min on 16 vCPUs (AMD EPYC).", "Our DFT code, RPA@r²SCAN dielectric matrix at one q-point with its ground state (20 atoms, 2 k-points, 1,964 empty bands, 150 eV screening cutoff): 3.3 min on 16 vCPUs (Intel Xeon).", "Our DFT code, DD-RSH-CAM single point (20 atoms, 36 k-points): 17 min on 32 vCPUs (Intel Xeon).", "Our DFT code, r²SCAN single point (20 atoms, 20 k-points): 22 s on 4 vCPUs (Intel Xeon).", "Our DFT code, HSE06 single point (20 atoms, 36 k-points): 8.8 min on 32 vCPUs (Intel Xeon).", "Our DFT code, r²SCAN single point with band energies (20 atoms, 48 k-points, bands at 4 k-points): 11 s on 16 vCPUs (Intel Xeon).", "Our DFT code, r²SCAN DFPT Γ-point phonons, permittivity and Born charges with their ground state (20 atoms, 48 k-points, 336-point k-mesh for the field's response in a reduced basis): 14 min on 16 vCPUs (AMD EPYC).", "pydefect, finite-size charge corrections, 9 runs: 2 to 3 s each on 4 vCPUs (AMD EPYC), summing to 21 s.", "Its runs, timed or not, include those on the perfect crystal, and the semilocal search for the defect's structures."]}}